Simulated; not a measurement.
{"subject": "A step of wet etching: the Ge–Ge bond of Ge(GeH₃)(OH)F–GeH₃, attacked in water by water, with 3 further water molecules", "context": "The cluster is a free molecule that stands for one site of germanium, with no lattice to hold it. The etchant is met in rinses and every aqueous bath. Clusters and etchants are crossed systematically, so this needn't be a workable etch, and one step's rate isn't a film's etch rate.", "cluster_smiles": "[OH][Ge:1]([F])([GeH3])[GeH3:2]", "etchant_smiles": "[OH2:3]", "numbered_atoms": "1 is the centre, 2 leaves it, and 3 or an atom like it attacks. Protons on N, O, S and halogens are free to move, so the names are of the starting forms.", "total_charge": 0, "method": {"search": "A learned potential (OrbMol-v2), with a correction for the solvent that we fitted to DFT, searched at random for the complexes, intermediates and saddles, with protons passing directly or by way of the other molecules. It kept only paths on which the named etchant breaks the named bond, though a water may bind the centre too, and which leave the cluster's other bonds whole. So an attack by another of the molecules, on another bond or on a capping group may be faster. Most of that search ran on a quicker network that we taught to copy the potential, which then refined the lowest. All structures are closed shells, so no path by way of radicals, or of the solid's own electrons and holes, was searched.", "structures_and_vibrations": "B3LYP-D4 in PySCF, in a C-PCM continuum of water with SMD's radii (but at least 2 Å for metals), then converged the lowest candidates, followed each saddle downhill to both its ends by relaxations in short steps, and gave the vibrations, by differences of its forces. Its basis is def2-SVP on H to F, and def2-TZVP on heavier atoms without the main groups' f functions, with diffuse functions on N, chalcogens and halogens. Every structure, vibration and energy here is from DFT or beyond. ", "energies": "Final energies are single points by PySCF, in the def2-TZVPD basis with density fitting, in SMD's continuum of water at 25 °C, with SMD18's radii for Br and I and at least 2 Å for each metal. Elements past Kr have def2's scalar-relativistic core potentials, and there is no other relativity, no spin–orbit coupling and no counterpoise correction. The second continuum is C-PCM, with 1.2 times the van der Waals radii (1.32 Å for H, and at least 2.4 Å for metals) and no surface tensions. The values in a vacuum are on the same structures. There most ions with two or more negative charges don't bind their last electrons, which only the basis holds in. CCSD(T) is a composite estimate of its basis limit in a vacuum, with ωB97M-V's solvation energy added: Hartree–Fock in quadruple zeta, MP2's correlation extrapolated from triple and quadruple zeta (both by PySCF), and Psi4's DLPNO-CCSD(T) less its local MP2 in triple zeta, with its normal cut-offs, but for a tight one on pairs and looser ones on triples. The bases are jun-cc-pV(n+d)Z for H, B to F and Al to Cl, cc-pwCVnZ for the d block, and aug-cc-pwCVnZ less its highest diffuse shell for the heavier p block, with core potentials from Cu on. The d block's outer cores and the heavier p block's d shells are correlated, and other cores are frozen. On 14 small reactions of ours, the local approximation was 0.014 eV (0.6% of their mean size) from canonical CCSD(T) on average, and at most 0.04 eV (3%), and bound every complex a little too weakly.", "charges_and_bond_orders": "Charges, Wiberg's bond orders (both in intrinsic atomic orbitals) and frontier levels are ωB97M-V's in SMD. Atoms are numbered by their lines in that point's own structure, and angles are in degrees.", "free_energies": "A free energy adds to each method's energy the zero-point and thermal terms of a rigid rotor and harmonic oscillator, with Grimme's free-rotor entropy for soft modes, at 1 mol/L. Each state is the lowest arrangement that was found for it, with no symmetry number or entropy of conformers, so values are for one bond. Changes of conformer and of hydrogen bonds, the moves of protons away from an intermediate's centre or within the reactants' and products' complexes, and a metal's uptake of water are all taken to be fast.", "barriers_and_rates": "The barrier is the largest rise in free energy along the path, from the separate reactants, their complex, or any intermediate that is reached before that rise's top. B3LYP-D4, with estimated thermal terms, judges which minima off the path are so reached. But where such a minimum seemed deep enough to raise the barrier, and its way in lay within about 30 kJ/mol of that top, ωB97M-V at 25 °C settles it for all methods. Every method's barrier is along the path that is lowest by ωB97M-V, which needn't be its own lowest. Rates are Eyring's, with no tunnelling or recrossing. The continuum is that of pure water at 25 °C at every temperature, which is a rough stand-in for a hot or concentrated bath, and its own entropy is counted in the energy. Bringing molecules together costs a gas's entropy here, so a barrier from the separate reactants probably grows too fast with temperature, by roughly 15 kJ/mol in 100 K, and these rates give no reliable activation energy."}, "known_errors": "These calculations missed their check against measurements, in every method. On 31 measured rates of molecules in water, ωB97M-V's barriers are 13 kJ/mol (17%) off on average, which is over a hundredfold in rate. It orders 49 of 53 clearly different pairs of molecules' rates rightly, but its differences are about as far off as the measured ones are large. Against 19 etch rates of Si, Ge and their compounds, each taken as one site's barrier, it's 27 kJ/mol (30%) off, and orders only 16 of 21 clear pairs rightly, so it doesn't predict selectivities. Its 22 activation energies are 30 kJ/mol (51%) too low on average. No molecule tested an oxidation, fluoride's attack on Si, or any bond of Si or Ge but Si–O, and nothing tested HfO₂, ZrO₂, a low-k film or any III–V compound but AlN. For bonds of Ge, ωB97M-V rightly makes SiGe slower than Si in TMAH, but with a barrier 40 kJ/mol (46%) too high. That of Ge in H₂O₂ is 57 (83%) too high, which wrongly makes it slower than Si there, though it really etches far faster. In our own tests, three new searches in place of the one, with an earlier and less thorough way of following them up, moved 102 barriers by 4 kJ/mol (6%) on average, 13 of them by over 10, and by at most 26. Converging and vibrating the structures again in a triple-zeta basis on every atom moved 21 smaller cases' barriers by 1.2 kJ/mol (1.4%) on average, and by at most 4. The forces leave out the grid's response. Adding it, on a finer grid, moved 34 structures' free energies by 0.3 kJ/mol on average (0.4% of a typical barrier), and by at most 3.", "separate_reactants": {"about": "The zero of every level is the cluster alone at 1 mol/L, and the etchant together with its waters at 13.8 mol/L, which is pure water's 55.3 shared among such clusters, each in the continuum.", "cluster": {"centre": "Ge2", "centre's_charge": 0.97, "centre's_neighbours": [{"atoms": "Ge2–Ge5", "group": "GeH₃, which leaves", "length_ang": 2.445, "bond_order": 0.94, "charge": 0.29}, {"atoms": "Ge2–O1", "group": "OH", "length_ang": 1.816, "bond_order": 0.78, "charge": -0.88, "hydrogen_bonds_accepted": 0, "angle_from_the_leaving_atom": 106}, {"atoms": "Ge2–F3", "group": "F", "length_ang": 1.824, "bond_order": 0.57, "charge": -0.61, "hydrogen_bonds_accepted": 0, "angle_from_the_leaving_atom": 105}, {"atoms": "Ge2–Ge4", "group": "GeH₃", "length_ang": 2.45, "bond_order": 0.93, "charge": 0.27, "angle_from_the_leaving_atom": 126}], "highest_filled_eV": -9.304, "lowest_empty_eV": 0.899}, "etchant_with_its_waters": {"molecules": "4 H₂O", "highest_filled_eV": -11.552}}, "mechanism": "associative: the centre takes a new group, and the bond breaks afterwards", "lowest_path_found": [{"point": "the reactants' complex", "molecules": "Ge₃H₇OF + 4 H₂O", "free_energy_at_25_C_kJ_per_mol": {"ωB97M-V": 15.4, "PBE0-D3(BJ)": 11.2, "r²SCAN-D4": 10.8, "LC-ωPBE-D3(BJ)": 16.3, "ωB97M-V in C-PCM": 19.2}, "energy_without_thermal_terms_by_ωB97M-V_kJ_per_mol": -34.9, "centre": "Ge2", "centre's_charge": 0.94, "centre's_neighbours": [{"atoms": "Ge2–Ge5", "group": "GeH₃, which leaves", "length_ang": 2.45, "bond_order": 0.93, "charge": 0.29}, {"atoms": "Ge2–O1", "group": "OH", "length_ang": 1.808, "bond_order": 0.8, "charge": -0.84, "hydrogen_bonds_accepted": 1, "angle_from_the_leaving_atom": 111}, {"atoms": "Ge2–F3", "group": "F", "length_ang": 1.842, "bond_order": 0.54, "charge": -0.59, "hydrogen_bonds_accepted": 1, "angle_from_the_leaving_atom": 103}, {"atoms": "Ge2–Ge4", "group": "GeH₃", "length_ang": 2.445, "bond_order": 0.94, "charge": 0.29, "angle_from_the_leaving_atom": 127}]}, {"point": "saddle 1", "what": "Between the two ends of its descents, Ge2–O9 forms, H22 moves from O8 to O6 and H23 moves from O9 to O8.", "unstable_mode_per_cm": "710i", "that_mode_mostly_changes": ["O6–H22", "O8–H22"], "free_energy_at_25_C_kJ_per_mol": {"ωB97M-V": 68.6, "PBE0-D3(BJ)": 59.9, "r²SCAN-D4": 50.3, "LC-ωPBE-D3(BJ)": 64.1, "ωB97M-V in C-PCM": 67.0}, "energy_without_thermal_terms_by_ωB97M-V_kJ_per_mol": 26.3, "note": "By ωB97M-V, with the thermal terms, it lies under a neighbouring minimum, and so is no barrier from that side.", "centre": "Ge2", "centre's_charge": 0.97, "centre's_neighbours": [{"atoms": "Ge2–Ge5", "group": "GeH₃, which leaves", "length_ang": 2.441, "bond_order": 0.93, "charge": 0.24}, {"atoms": "Ge2–O1", "group": "OH", "length_ang": 1.862, "bond_order": 0.66, "charge": -0.83, "hydrogen_bonds_accepted": 1, "angle_from_the_leaving_atom": 116}, {"atoms": "Ge2–F3", "group": "F", "length_ang": 2.01, "bond_order": 0.36, "charge": -0.71, "hydrogen_bonds_accepted": 0, "angle_from_the_leaving_atom": 88}, {"atoms": "Ge2–Ge4", "group": "GeH₃", "length_ang": 2.442, "bond_order": 0.93, "charge": 0.25, "angle_from_the_leaving_atom": 128}, {"atoms": "Ge2–O9", "group": "OH", "length_ang": 1.987, "bond_order": 0.5, "charge": -0.85, "hydrogen_bonds_accepted": 1, "angle_from_the_leaving_atom": 93}], "other_changing_bonds": [{"atoms": "O6–H22", "length_ang": 1.216, "bond_order": 0.41}, {"atoms": "O8–H22", "length_ang": 1.202, "bond_order": 0.43}, {"atoms": "O8–H23", "length_ang": 1.065, "bond_order": 0.59}, {"atoms": "O9–H23", "length_ang": 1.43, "bond_order": 0.26}]}, {"point": "intermediate 1", "what": "an adduct", "molecules": "Ge₃H₈O₂F⁻ + H₃O⁺ + 2 H₂O", "free_energy_at_25_C_kJ_per_mol": {"ωB97M-V": 71.9, "PBE0-D3(BJ)": 68.3, "r²SCAN-D4": 56.9, "LC-ωPBE-D3(BJ)": 71.2, "ωB97M-V in C-PCM": 75.8}, "energy_without_thermal_terms_by_ωB97M-V_kJ_per_mol": 14.3, "centre": "Ge2", "centre's_charge": 0.93, "centre's_neighbours": [{"atoms": "Ge2–Ge5", "group": "GeH₃, which leaves", "length_ang": 2.449, "bond_order": 0.93, "charge": 0.25}, {"atoms": "Ge2–O1", "group": "OH", "length_ang": 1.92, "bond_order": 0.58, "charge": -0.89, "hydrogen_bonds_accepted": 1, "angle_from_the_leaving_atom": 93}, {"atoms": "Ge2–F3", "group": "F", "length_ang": 2.127, "bond_order": 0.28, "charge": -0.69, "hydrogen_bonds_accepted": 1, "angle_from_the_leaving_atom": 84}, {"atoms": "Ge2–Ge4", "group": "GeH₃", "length_ang": 2.44, "bond_order": 0.94, "charge": 0.27, "angle_from_the_leaving_atom": 123}, {"atoms": "Ge2–O6", "group": "OH", "length_ang": 1.886, "bond_order": 0.63, "charge": -0.8, "hydrogen_bonds_accepted": 1, "angle_from_the_leaving_atom": 126}]}, {"point": "saddle 2", "what": "Between the two ends of its descents, Ge2–Ge5 breaks.", "unstable_mode_per_cm": "30i", "that_mode_mostly_changes": ["Ge2–Ge5"], "free_energy_at_25_C_kJ_per_mol": {"ωB97M-V": 138.0, "PBE0-D3(BJ)": 133.1, "r²SCAN-D4": 127.0, "LC-ωPBE-D3(BJ)": 151.8, "ωB97M-V in C-PCM": 144.3}, "energy_without_thermal_terms_by_ωB97M-V_kJ_per_mol": 90.2, "centre": "Ge2", "centre's_charge": 1.37, "centre's_neighbours": [{"atoms": "Ge2–Ge5", "group": "GeH₃, which leaves", "length_ang": 3.645, "bond_order": 0.07, "charge": -0.38}, {"atoms": "Ge2–O1", "group": "OH", "length_ang": 1.801, "bond_order": 0.75, "charge": -0.83, "hydrogen_bonds_accepted": 1, "angle_from_the_leaving_atom": 67}, {"atoms": "Ge2–F3", "group": "F", "length_ang": 1.79, "bond_order": 0.61, "charge": -0.59, "hydrogen_bonds_accepted": 0, "angle_from_the_leaving_atom": 163}, {"atoms": "Ge2–Ge4", "group": "GeH₃", "length_ang": 2.443, "bond_order": 0.91, "charge": 0.32, "angle_from_the_leaving_atom": 82}, {"atoms": "Ge2–O6", "group": "OH", "length_ang": 1.82, "bond_order": 0.71, "charge": -0.81, "hydrogen_bonds_accepted": 1, "angle_from_the_leaving_atom": 82}]}, {"point": "intermediate 2", "what": "an intermediate with the bond broken and a new group on the centre", "molecules": "Ge₂H₅O₂F + GeH₃⁻ + H₃O⁺ + 2 H₂O", "free_energy_at_25_C_kJ_per_mol": {"ωB97M-V": 134.2, "PBE0-D3(BJ)": 127.5, "r²SCAN-D4": 121.0, "LC-ωPBE-D3(BJ)": 146.4, "ωB97M-V in C-PCM": 144.5}, "energy_without_thermal_terms_by_ωB97M-V_kJ_per_mol": 86.9, "centre": "Ge2", "centre's_charge": 1.38, "centre's_neighbours": [{"atoms": "Ge2–Ge5", "group": "GeH₃, which leaves", "length_ang": 4.309, "bond_order": 0, "charge": -0.32}, {"atoms": "Ge2–O1", "group": "OH", "length_ang": 1.799, "bond_order": 0.77, "charge": -0.82, "hydrogen_bonds_accepted": 1, "angle_from_the_leaving_atom": 55}, {"atoms": "Ge2–F3", "group": "F", "length_ang": 1.795, "bond_order": 0.6, "charge": -0.59, "hydrogen_bonds_accepted": 0, "angle_from_the_leaving_atom": 102}, {"atoms": "Ge2–Ge4", "group": "GeH₃", "length_ang": 2.436, "bond_order": 0.93, "charge": 0.33, "angle_from_the_leaving_atom": 145}, {"atoms": "Ge2–O8", "group": "OH", "length_ang": 1.799, "bond_order": 0.77, "charge": -0.82, "hydrogen_bonds_accepted": 1, "angle_from_the_leaving_atom": 55}]}, {"point": "saddle 3", "what": "Between the two ends of its descents, H24 moves from O9 to Ge5.", "unstable_mode_per_cm": "896i", "that_mode_mostly_changes": ["O9–H24", "Ge5–H24"], "free_energy_at_25_C_kJ_per_mol": {"ωB97M-V": 128.7, "PBE0-D3(BJ)": 121.7, "r²SCAN-D4": 112.7, "LC-ωPBE-D3(BJ)": 136.5, "ωB97M-V in C-PCM": 135.8}, "energy_without_thermal_terms_by_ωB97M-V_kJ_per_mol": 91.1, "note": "By ωB97M-V, with the thermal terms, it lies under a neighbouring minimum, and so is no barrier from that side.", "centre": "Ge2", "centre's_charge": 1.39, "centre's_neighbours": [{"atoms": "Ge2–Ge5", "group": "GeH₃, which leaves", "length_ang": 4.304, "bond_order": 0, "charge": -0.16}, {"atoms": "Ge2–O1", "group": "OH", "length_ang": 1.799, "bond_order": 0.77, "charge": -0.82, "hydrogen_bonds_accepted": 1, "angle_from_the_leaving_atom": 55}, {"atoms": "Ge2–F3", "group": "F", "length_ang": 1.795, "bond_order": 0.6, "charge": -0.59, "hydrogen_bonds_accepted": 0, "angle_from_the_leaving_atom": 103}, {"atoms": "Ge2–Ge4", "group": "GeH₃", "length_ang": 2.435, "bond_order": 0.93, "charge": 0.33, "angle_from_the_leaving_atom": 143}, {"atoms": "Ge2–O8", "group": "OH", "length_ang": 1.799, "bond_order": 0.77, "charge": -0.82, "hydrogen_bonds_accepted": 1, "angle_from_the_leaving_atom": 56}], "other_changing_bonds": [{"atoms": "Ge5–H24", "length_ang": 1.915, "bond_order": 0.48}, {"atoms": "O9–H24", "length_ang": 1.188, "bond_order": 0.44}]}, {"point": "the products' complex", "molecules": "Ge₂H₅O₂F + GeH₄ + 3 H₂O", "free_energy_at_25_C_kJ_per_mol": {"ωB97M-V": 8.0, "PBE0-D3(BJ)": 20.0, "r²SCAN-D4": 9.2, "LC-ωPBE-D3(BJ)": 10.3, "ωB97M-V in C-PCM": 7.7}, "energy_without_thermal_terms_by_ωB97M-V_kJ_per_mol": -30.2, "centre": "Ge2", "centre's_charge": 1.36, "centre's_neighbours": [{"atoms": "Ge2–Ge5", "group": "GeH₄, which leaves", "length_ang": 4.075, "bond_order": 0, "charge": 0.38}, {"atoms": "Ge2–O1", "group": "OH", "length_ang": 1.78, "bond_order": 0.82, "charge": -0.89, "hydrogen_bonds_accepted": 0}, {"atoms": "Ge2–F3", "group": "F", "length_ang": 1.827, "bond_order": 0.54, "charge": -0.58, "hydrogen_bonds_accepted": 1}, {"atoms": "Ge2–Ge4", "group": "GeH₃", "length_ang": 2.434, "bond_order": 0.93, "charge": 0.31}, {"atoms": "Ge2–O7", "group": "OH", "length_ang": 1.783, "bond_order": 0.82, "charge": -0.89, "hydrogen_bonds_accepted": 0}]}], "barrier": {"at_25_C_kJ_per_mol": {"ωB97M-V": 138.0, "PBE0-D3(BJ)": 133.1, "r²SCAN-D4": 127.0, "LC-ωPBE-D3(BJ)": 151.8, "ωB97M-V in C-PCM": 144.5}, "range_over_the_methods_kJ_per_mol": 24.8, "that_range_as_percent_of_ωB97M-V's_barrier": 18, "by_ωB97M-V_it_runs": "from the separate reactants to saddle 2", "its_parts_by_ωB97M-V_kJ_per_mol": {"energy_in_a_vacuum": 108.5, "the_continuum": -18.3, "zero_point_energy": 0.8, "thermal_enthalpy": -2.5, "minus_T_times_entropy": 49.5}, "the_same_rise_by_the_structures'_B3LYP-D4_kJ_per_mol": 147.6}, "rates": [{"celsius": 25, "barrier_by_ωB97M-V_kJ_per_mol": 138.0, "log10_of_the_rate_per_second_in_pure_water": {"ωB97M-V": -11.4, "PBE0-D3(BJ)": -10.5, "r²SCAN-D4": -9.4, "LC-ωPBE-D3(BJ)": -13.8, "ωB97M-V in C-PCM": -12.5}}, {"celsius": 80, "barrier_by_ωB97M-V_kJ_per_mol": 147.8, "log10_of_the_rate_per_second_in_pure_water": {"ωB97M-V": -9.0, "PBE0-D3(BJ)": -8.3, "r²SCAN-D4": -7.4, "LC-ωPBE-D3(BJ)": -11.0, "ωB97M-V in C-PCM": -9.9}}, {"celsius": 160, "barrier_by_ωB97M-V_kJ_per_mol": 162.2, "log10_of_the_rate_per_second_in_pure_water": {"ωB97M-V": -6.6, "PBE0-D3(BJ)": -6.0, "r²SCAN-D4": -5.3, "LC-ωPBE-D3(BJ)": -8.3, "ωB97M-V in C-PCM": -7.4}}], "another_path": {"mechanism": "direct: no adduct of the new group was found to lie on the path", "points": ["the reactants' complex", {"point": "saddle 4", "what": "Between the two ends of its descents, Ge2–O8 forms and Ge2–Ge5 breaks.", "unstable_mode_per_cm": "45i", "that_mode_mostly_changes": ["Ge2–Ge5"], "free_energy_at_25_C_kJ_per_mol": {"ωB97M-V": 144.4, "PBE0-D3(BJ)": 140.0, "r²SCAN-D4": 134.7, "LC-ωPBE-D3(BJ)": 158.7, "ωB97M-V in C-PCM": 150.5}, "energy_without_thermal_terms_by_ωB97M-V_kJ_per_mol": 101.0, "centre": "Ge2", "centre's_charge": 1.36, "centre's_neighbours": [{"atoms": "Ge2–Ge5", "group": "GeH₃, which leaves", "length_ang": 3.628, "bond_order": 0.09, "charge": -0.37}, {"atoms": "Ge2–O1", "group": "OH", "length_ang": 1.792, "bond_order": 0.78, "charge": -0.83, "hydrogen_bonds_accepted": 1, "angle_from_the_leaving_atom": 68}, {"atoms": "Ge2–F3", "group": "F", "length_ang": 1.786, "bond_order": 0.62, "charge": -0.59, "hydrogen_bonds_accepted": 0, "angle_from_the_leaving_atom": 165}, {"atoms": "Ge2–Ge4", "group": "GeH₃", "length_ang": 2.445, "bond_order": 0.91, "charge": 0.35, "angle_from_the_leaving_atom": 78}, {"atoms": "Ge2–O8", "group": "OH₂", "length_ang": 1.869, "bond_order": 0.6, "charge": -0.7, "hydrogen_bonds_accepted": 0, "angle_from_the_leaving_atom": 90}]}, {"point": "intermediate 3", "what": "an intermediate with the bond broken and a new group on the centre", "molecules": "Ge₂H₆O₂F⁺ + GeH₃⁻ + 3 H₂O", "free_energy_at_25_C_kJ_per_mol": {"ωB97M-V": 140.9, "PBE0-D3(BJ)": 135.6, "r²SCAN-D4": 129.6, "LC-ωPBE-D3(BJ)": 154.5, "ωB97M-V in C-PCM": 150.9}, "energy_without_thermal_terms_by_ωB97M-V_kJ_per_mol": 101.3, "centre": "Ge2", "centre's_charge": 1.38, "centre's_neighbours": [{"atoms": "Ge2–Ge5", "group": "GeH₃, which leaves", "length_ang": 3.956, "bond_order": 0, "charge": -0.37}, {"atoms": "Ge2–O1", "group": "OH", "length_ang": 1.783, "bond_order": 0.8, "charge": -0.83, "hydrogen_bonds_accepted": 1, "angle_from_the_leaving_atom": 56}, {"atoms": "Ge2–F3", "group": "F", "length_ang": 1.775, "bond_order": 0.64, "charge": -0.57, "hydrogen_bonds_accepted": 0, "angle_from_the_leaving_atom": 156}, {"atoms": "Ge2–Ge4", "group": "GeH₃", "length_ang": 2.446, "bond_order": 0.91, "charge": 0.35, "angle_from_the_leaving_atom": 79}, {"atoms": "Ge2–O6", "group": "OH₂", "length_ang": 1.873, "bond_order": 0.6, "charge": -0.71, "hydrogen_bonds_accepted": 0, "angle_from_the_leaving_atom": 94}]}, {"point": "saddle 5", "what": "Between the two ends of its descents, H24 moves from O9 to O7.", "unstable_mode_per_cm": "556i", "that_mode_mostly_changes": ["O7–H24", "O9–H24"], "free_energy_at_25_C_kJ_per_mol": {"ωB97M-V": 138.5, "PBE0-D3(BJ)": 131.4, "r²SCAN-D4": 124.0, "LC-ωPBE-D3(BJ)": 150.3, "ωB97M-V in C-PCM": 148.3}, "energy_without_thermal_terms_by_ωB97M-V_kJ_per_mol": 101.3, "note": "By ωB97M-V, with the thermal terms, it lies under a neighbouring minimum, and so is no barrier from that side.", "centre": "Ge2", "centre's_charge": 1.38, "centre's_neighbours": [{"atoms": "Ge2–Ge5", "group": "GeH₃, which leaves", "length_ang": 3.964, "bond_order": 0, "charge": -0.37}, {"atoms": "Ge2–O1", "group": "OH", "length_ang": 1.795, "bond_order": 0.77, "charge": -0.82, "hydrogen_bonds_accepted": 1, "angle_from_the_leaving_atom": 67}, {"atoms": "Ge2–F3", "group": "F", "length_ang": 1.78, "bond_order": 0.63, "charge": -0.58, "hydrogen_bonds_accepted": 0, "angle_from_the_leaving_atom": 165}, {"atoms": "Ge2–Ge4", "group": "GeH₃", "length_ang": 2.448, "bond_order": 0.91, "charge": 0.34, "angle_from_the_leaving_atom": 75}, {"atoms": "Ge2–O9", "group": "OH₂", "length_ang": 1.839, "bond_order": 0.66, "charge": -0.75, "hydrogen_bonds_accepted": 0, "angle_from_the_leaving_atom": 88}], "other_changing_bonds": [{"atoms": "O7–H24", "length_ang": 1.235, "bond_order": 0.39}, {"atoms": "O9–H24", "length_ang": 1.183, "bond_order": 0.44}]}, "intermediate 2", "saddle 3", "the products' complex"], "barrier_at_25_C_kJ_per_mol": {"ωB97M-V": 144.4, "PBE0-D3(BJ)": 140.0, "r²SCAN-D4": 134.7, "LC-ωPBE-D3(BJ)": 158.7, "ωB97M-V in C-PCM": 150.9}}, "net_reaction": {"about": "That bond's reaction with the neutral reagent, between separate molecules in the continuum with no explicit water, each at 1 mol/L but for water, which is pure. Against eight measured equilibria, ωB97M-V's net reactions are 28 kJ/mol (109%) too favourable for the four in which HF replaces a borate's OH, and 6 (47%) off on average for the rest.", "smiles": "O + [OH][Ge]([F])([GeH3])[GeH3] >> [GeH4] + [OH][Ge]([OH])([F])[GeH3]", "free_energy_at_25_C_kJ_per_mol": {"ωB97M-V": -24.2, "PBE0-D3(BJ)": -12.7, "r²SCAN-D4": -24.4, "LC-ωPBE-D3(BJ)": -20.5, "CCSD(T)": -19.8, "ωB97M-V in C-PCM": -25.9}, "energy_without_thermal_terms_by_ωB97M-V_kJ_per_mol": -6.3}, "other_saddles_or_held_points": {"about": "These are the structures' own B3LYP-D4 energies, with no thermal terms, above the reactants' complex. None is on the paths above.", "list": [{"between": ["the reactants' complex", "an adduct"], "is_a_saddle": true, "energy_kJ_per_mol": 18.4, "changing_bonds_ang": ["Ge–O 2.53"]}, {"between": ["the reactants' complex", "intermediate 2"], "is_a_saddle": true, "energy_kJ_per_mol": 142.9, "changing_bonds_ang": ["Ge–Ge 3.52", "O–H 1.48", "O–H 1.05"]}]}, "starts_in_the_search": 9241, "series": ["Ge(GeH₃)–GeH₃, with OH or F on the centre, in which what changes is the number of F groups on the centre", "Ge(GeH₃)(OH)F–GeH₃ with each etchant"], "structures_ang": {"the separate cluster": ["O -1.990 0.228 -0.799", "Ge -0.209 0.213 -0.445", "F 0.471 0.876 -2.003", "Ge 0.641 -2.082 -0.338", "Ge 0.172 1.975 1.207", "H -2.267 -0.562 -1.291", "H 2.178 -2.042 -0.369", "H 0.099 -2.859 -1.550", "H 0.154 -2.727 0.970", "H -0.319 1.479 2.577", "H 1.679 2.272 1.261", "H -0.609 3.229 0.779"], "the reactants' complex": ["O 0.302 -0.787 -0.858", "Ge -0.764 -1.103 0.568", "F -0.488 0.403 1.591", "Ge 0.311 -2.897 1.835", "Ge -3.127 -0.929 -0.053", "O -0.724 1.209 -2.367", "O 0.539 3.302 -1.153", "O 2.887 -0.141 -0.300", "O 1.699 2.023 0.971", "H 1.012 2.879 -0.389", "H 0.081 -4.226 1.099", "H 1.815 -2.583 1.923", "H -0.312 -2.950 3.239", "H -3.341 0.407 -0.785", "H -3.476 -2.107 -0.978", "H -3.980 -0.983 1.224", "H -0.075 -0.081 -1.452", "H -1.659 1.271 -2.116", "H 1.238 3.691 -1.700", "H -0.295 2.004 -1.956", "H 1.973 -0.451 -0.526", "H 3.225 -0.799 0.326", "H 2.244 1.311 0.560", "H 0.916 1.537 1.298"], "saddle 1": ["O -1.109 -1.182 0.620", "Ge 0.711 -1.115 0.232", "F 0.285 -2.528 -1.132", "Ge 2.084 -2.782 1.372", "Ge 1.363 0.360 -1.599", "O -2.302 1.115 0.230", "O -2.333 1.582 -2.414", "O -0.494 2.333 1.261", "O 0.925 0.313 1.596", "H -1.485 -1.894 0.076", "H 2.663 -2.254 2.703", "H 3.257 -3.203 0.463", "H 1.235 -4.037 1.670", "H 2.727 -0.090 -2.165", "H 0.334 0.261 -2.747", "H 1.479 1.837 -1.170", "H -2.321 1.304 -0.750", "H -1.920 0.184 0.336", "H -1.472 1.297 -2.764", "H -2.386 2.527 -2.632", "H -0.765 2.699 2.118", "H -1.438 1.799 0.744", "H 0.144 1.503 1.456", "H 0.819 -0.029 2.497"], "intermediate 1": ["O 0.103 -2.088 0.445", "Ge 0.934 -0.404 0.044", "F 1.304 1.582 -0.621", "Ge 3.317 -0.909 -0.085", "Ge -0.089 0.690 1.982", "O 0.198 -0.505 -1.689", "O -1.130 2.575 -0.985", "O -2.170 0.239 -1.440", "O -2.532 -1.471 0.454", "H 0.307 -2.766 -0.218", "H 3.860 -0.498 -1.469", "H 3.574 -2.415 0.128", "H 4.078 -0.119 0.998", "H 0.890 1.747 2.533", "H -1.418 1.388 1.641", "H -0.360 -0.350 3.091", "H -1.935 1.191 -1.161", "H 0.605 0.205 -2.212", "H -0.192 2.270 -0.839", "H -1.378 3.024 -0.163", "H -2.436 -0.317 -0.623", "H -1.207 -0.139 -1.656", "H -2.741 -1.151 1.346", "H -1.582 -1.779 0.499"], "saddle 2": ["O -1.336 -1.192 -0.596", "Ge -1.335 0.456 -1.325", "F -3.100 0.732 -1.228", "Ge -0.461 0.848 -3.572", "Ge 2.018 -0.885 -0.821", "O -0.799 1.606 -0.020", "O -1.919 -1.384 2.048", "O 1.940 0.022 2.765", "O -0.508 0.708 2.388", "H -0.385 -1.476 -0.628", "H -1.462 1.761 -4.293", "H 0.905 1.515 -3.381", "H -0.354 -0.532 -4.226", "H 2.511 0.634 -0.752", "H 3.248 -1.393 -1.704", "H 2.710 -1.290 0.578", "H -1.821 -1.388 1.060", "H 0.465 0.418 2.541", "H 2.266 -0.454 1.969", "H -1.095 -0.142 2.347", "H 2.029 -0.614 3.493", "H -0.081 2.192 -0.314", "H -0.572 1.107 1.453", "H -2.864 -1.249 2.219"], "intermediate 2": ["O -1.471 0.166 1.074", "Ge 0.127 0.528 1.816", "F -0.247 1.934 2.869", "Ge 1.108 -1.355 3.010", "Ge -1.178 1.958 -2.034", "O 2.214 -0.645 -1.123", "O -1.393 -2.107 -0.452", "O 1.210 1.254 0.577", "O -0.016 -1.028 -2.319", "H -1.775 0.856 0.443", "H 0.074 -1.794 4.051", "H 2.401 -0.838 3.648", "H 1.366 -2.430 1.950", "H -0.089 2.824 -1.229", "H -2.229 1.969 -0.818", "H -1.820 3.202 -2.788", "H 2.909 -0.267 -1.685", "H 1.956 0.076 -0.495", "H -2.287 -2.369 -0.720", "H -1.509 -1.328 0.149", "H 0.748 1.875 -0.029", "H 0.914 -0.895 -1.890", "H -0.593 -1.509 -1.610", "H -0.419 -0.077 -2.396"], "saddle 3": ["O -1.458 0.173 1.119", "Ge 0.149 0.517 1.851", "F -0.208 1.910 2.926", "Ge 1.114 -1.394 3.011", "Ge -1.161 1.905 -2.007", "O 2.265 -0.624 -1.123", "O -1.434 -2.115 -0.424", "O 1.234 1.253 0.619", "O -0.046 -0.962 -2.350", "H -1.776 0.870 0.510", "H 0.066 -1.852 4.029", "H 2.400 -0.895 3.676", "H 1.381 -2.446 1.931", "H -0.120 2.874 -1.297", "H -2.287 1.980 -0.886", "H -1.779 2.925 -3.036", "H 2.957 -0.223 -1.671", "H 1.990 0.082 -0.489", "H -2.340 -2.356 -0.672", "H -1.523 -1.334 0.173", "H 0.788 1.902 0.038", "H 0.873 -0.867 -1.940", "H -0.594 -1.462 -1.665", "H -0.491 0.139 -2.322"], "the products' complex": ["O -1.111 -0.523 0.547", "Ge 0.508 -1.054 0.033", "F 1.314 -1.374 1.641", "Ge 0.597 -3.095 -1.290", "Ge -2.314 -0.309 -2.812", "O -1.325 2.170 0.850", "O 1.465 0.305 -0.613", "O 2.024 0.786 3.220", "O 1.375 2.416 1.154", "H -1.193 0.461 0.670", "H -0.653 -3.909 -0.939", "H 0.613 -2.676 -2.764", "H 1.885 -3.825 -0.890", "H -3.221 0.565 -1.929", "H -0.866 0.202 -2.731", "H -2.801 -0.236 -4.272", "H -1.785 2.412 1.668", "H -0.378 2.395 1.010", "H 1.455 1.105 -0.030", "H -2.371 -1.767 -2.329", "H 1.765 -0.039 2.759", "H 1.427 0.845 3.982", "H 1.657 1.939 1.978", "H 1.936 3.204 1.083"], "saddle 4": ["O -1.583 0.978 0.506", "Ge 0.180 1.296 0.455", "F 0.087 2.918 -0.286", "Ge 1.736 1.202 2.338", "Ge -0.575 -1.937 1.918", "O 2.047 -1.768 -0.647", "O -0.589 0.373 -3.104", "O 0.851 0.441 -1.065", "O -2.898 0.988 -1.909", "H -1.659 0.093 0.947", "H 2.657 2.421 2.192", "H 2.472 -0.129 2.181", "H 0.856 1.263 3.588", "H -1.641 -3.127 1.929", "H -0.112 -2.137 3.432", "H 0.604 -2.851 1.317", "H 2.014 -2.373 -1.406", "H 1.525 -2.211 0.059", "H -1.491 0.641 -2.769", "H -0.322 1.064 -3.732", "H 1.326 -0.466 -0.922", "H 0.249 0.411 -1.939", "H -3.233 1.881 -2.080", "H -2.499 1.029 -1.006"], "intermediate 3": ["O 1.528 0.882 -0.130", "Ge 1.186 -0.868 -0.123", "F 2.537 -1.429 0.882", "Ge 0.732 -2.164 -2.147", "Ge -0.894 1.761 -2.224", "O -0.161 -1.131 1.152", "O 0.098 0.090 3.314", "O -2.487 -0.696 0.203", "O 1.680 2.023 2.369", "H 0.880 1.318 -0.770", "H 1.732 -1.656 -3.186", "H -0.722 -1.840 -2.494", "H 0.950 -3.629 -1.758", "H -2.269 1.014 -1.842", "H -0.948 1.302 -3.753", "H -1.603 3.171 -2.469", "H -0.053 -0.632 2.083", "H -1.116 -0.979 0.787", "H 0.701 0.850 3.073", "H 0.581 -0.440 3.968", "H 1.275 2.904 2.365", "H -2.382 -0.072 -0.548", "H -2.885 -1.493 -0.185", "H 1.639 1.711 1.432"], "saddle 5": ["O -1.219 -1.192 0.484", "Ge -0.476 -0.775 -1.096", "F -0.391 -2.422 -1.766", "Ge -1.488 0.897 -2.569", "Ge -1.111 2.401 1.189", "O 0.319 -2.746 2.131", "O 2.424 -2.018 0.783", "O 1.844 1.922 -0.362", "O 1.326 -0.561 -0.804", "H -1.537 -0.386 0.947", "H -0.392 1.930 -2.837", "H -2.677 1.462 -1.791", "H -1.909 0.134 -3.830", "H -2.361 3.282 0.730", "H -2.016 1.126 1.583", "H -1.076 2.970 2.683", "H 0.074 -3.678 2.022", "H 1.589 0.419 -0.658", "H 3.018 -1.506 1.357", "H 1.671 -2.360 1.371", "H 0.968 2.159 0.065", "H -0.325 -2.237 1.579", "H 1.866 2.435 -1.186", "H 1.879 -1.256 -0.023"]}, "run_times": ["search by a learned potential (OrbMol-v2) plus a model of solvation (24 atoms): 782 s on 32 vCPUs (AMD EPYC).", "convergence of saddles, with the descents to their ends, by B3LYP-D4 in C-PCM water, in PySCF, 9 runs (24 atoms): 504 to 1,459 s each on 8 vCPUs (AMD EPYC).", "relaxation of the lowest candidates by B3LYP-D4 in C-PCM water, in PySCF, 6 runs (24 atoms): 52 to 809 s each on 8 vCPUs (AMD EPYC, Intel Xeon).", "vibrations by B3LYP-D4 in C-PCM water, in PySCF, 11 runs (12 to 24 atoms): 124 to 1,426 s each on 16 vCPUs (AMD EPYC, Intel Xeon).", "def2-TZVPD single points in PySCF, in four functionals in SMD water, and in ωB97M-V also in C-PCM and a vacuum, 16 runs (3 to 24 atoms): 18 to 1,149 s each on 4 vCPUs (AMD EPYC, Intel Xeon).", "search by a learned potential (OrbMol-v2) plus a model of solvation, 2 runs (12 atoms): 44 to 287 s each on 16 vCPUs (AMD EPYC).", "relaxation of the lowest candidates by B3LYP-D4 in C-PCM water, in PySCF, 5 runs (3 to 12 atoms): 17 to 233 s each on 4 vCPUs (AMD EPYC).", "vibrations by B3LYP-D4 in C-PCM water, in PySCF, 4 runs (3 to 12 atoms): 7 to 235 s each on 4 vCPUs (AMD EPYC, Intel Xeon).", "search by a learned potential (OrbMol-v2) plus a model of solvation, 3 runs (3 to 10 atoms): 10 to 206 s each on 4 vCPUs (AMD EPYC)."]}